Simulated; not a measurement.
{"series": "RhO(Cp)* → Rh(Cp)* + O* (Cp is cyclopentadienyl, C5H5), on the clean faces of conductors", "what_changes": "the face", "about": "These values are gathered from the members' own records, and the series may have further members that aren't given here. A pair of members is compared in the methods that have both. The methods disagree on it if two put it in opposite orders, each by more than any stated margin, and it's otherwise too close to tell if one is within that margin. Signs are counted likewise. A percentage is null where the mean size is within the margin. Agreement between methods doesn't show that they're right.", "quantities": [{"quantity": "the reaction's energy, in eV", "methods_and_checks": ["Plane-wave PAW DFT. rev-vdW-DF2 made the structures and vibrations, from starts that learned potentials proposed, and r²SCAN+rVV10, optB88-vdW and RPBE are single points on those structures. optB88-vdW is close kin to rev-vdW-DF2, so their agreement shows little, and RPBE has no dispersion, so it binds large fragments too weakly. A star marks what is adsorbed. Each fragment is alone in its cell on a clean face, where a film that grows is crowded and rough. Energies are electronic, with no zero-point energy unless they say so. Against 9 binding energies of H, O and small molecules on Ru, Rh and Ir, derived from measurements, the mean absolute error was 0.33 eV (29% of the mean size) in rev-vdW-DF2, 0.49 (43%) in r²SCAN+rVV10, 0.33 (29%) in optB88-vdW and 0.29 (25%) in RPBE. In rev-vdW-DF2, all of them were too strong. RPBE's error is mostly that of NH₃ and two alkanes, which it binds too weakly or not at all. In rev-vdW-DF2, 7 differences between them of over 0.2 eV (0.61 on average) were 25% off, and 100% had the right sign. So rev-vdW-DF2 missed our pass mark (0.2 eV and 25%, with differences under 50% off and 85% right in sign). Trends between faces are barely tested. No measured case had a halogen, a precursor or a large ligand, or was on Mo or a compound. In all 26 whole reactions that were checked against tabulated enthalpies (of metal halides, carbonyls and RuO₄), all four methods put the way from the gaseous precursor to the film too far uphill, by a mean 1.6 to 1.9 eV a molecule (47% to 57% of the mean size). Their spread doesn't show this error, and how it's shared among the steps is unknown."], "members": [{"member": "Rh(100)", "rev-vdW-DF2": 0.05, "r²SCAN+rVV10": 0.06, "optB88-vdW": -0.03, "RPBE": -0.52}, {"member": "Rh(111)", "rev-vdW-DF2": -0.27, "r²SCAN+rVV10": -0.29, "optB88-vdW": -0.27, "RPBE": -0.36}, {"member": "Rh(211)", "note": "RhO(Cp)* is 0.36 eV higher in rev-vdW-DF2 in the lowest pose found with no bond past the usual limit. Rh(Cp)* has a ring that lies on the slab, and holds its Rh by only one carbon, so it's well on the way to splitting.", "rev-vdW-DF2": -0.02, "r²SCAN+rVV10": 0.04, "optB88-vdW": -0.06, "RPBE": -0.22}], "agreement": {"margin": 0.05, "all methods but RPBE": {"on_each_member's_sign": {"agree": 1, "disagree": 0, "too_close_to_tell": 2}, "on_each_pair's_order": {"agree": 2, "disagree": 0, "too_close_to_tell": 1}}, "all methods": {"on_each_member's_sign": {"agree": 1, "disagree": 1, "too_close_to_tell": 1}, "on_each_pair's_order": {"agree": 1, "disagree": 2}}, "r²SCAN+rVV10 against rev-vdW-DF2": {"on_each_member's_sign": {"agree": 1, "disagree": 0, "too_close_to_tell": 2}, "on_each_pair's_order": {"agree": 2, "disagree": 0, "too_close_to_tell": 1}, "mean_difference": 0.0167, "mean_absolute_difference_as_percent_of_the_mean_size": 26.5, "mean_absolute_difference_in_changes_between_members_as_percent_of_their_mean_size": 25.0}, "optB88-vdW against rev-vdW-DF2": {"on_each_member's_sign": {"agree": 1, "disagree": 0, "too_close_to_tell": 2}, "on_each_pair's_order": {"agree": 2, "disagree": 0, "too_close_to_tell": 1}, "mean_difference": -0.04, "mean_absolute_difference_as_percent_of_the_mean_size": 35.3, "mean_absolute_difference_in_changes_between_members_as_percent_of_their_mean_size": 25.0}, "RPBE against rev-vdW-DF2": {"on_each_member's_sign": {"agree": 1, "disagree": 0, "too_close_to_tell": 2}, "on_each_pair's_order": {"agree": 1, "disagree": 2}, "mean_difference": -0.287, "mean_absolute_difference_as_percent_of_the_mean_size": 252.9, "mean_absolute_difference_in_changes_between_members_as_percent_of_their_mean_size": 150.0}}}, {"quantity": "the barrier, as the rise from the reactants to the highest of them, the top and the products, in eV", "methods_and_checks": ["Plane-wave PAW DFT. rev-vdW-DF2 made the structures and vibrations, from starts that learned potentials proposed, and r²SCAN+rVV10, optB88-vdW and RPBE are single points on those structures. optB88-vdW is close kin to rev-vdW-DF2, so their agreement shows little, and RPBE has no dispersion, so it binds large fragments too weakly. A star marks what is adsorbed. Each fragment is alone in its cell on a clean face, where a film that grows is crowded and rough. Energies are electronic, with no zero-point energy unless they say so. Against 15 barriers of small molecules on Ru, Rh, Ir and NiAl, derived from measurements (three are those of functionals that match molecular beams, one of them RPBE), the mean absolute error was 0.41 eV (46% of the mean size) in rev-vdW-DF2, 0.50 (55%) in r²SCAN+rVV10, 0.35 (39%) in optB88-vdW and 0.16 (18%) in RPBE. On average rev-vdW-DF2 put the 7 from the gas 0.56 eV (77%) too low, the 5 splittings on the surface 0.29 eV (31%) too low and the 3 recombinations 0.28 eV (22%) too high. In rev-vdW-DF2, 29 differences between them of over 0.2 eV (0.87 on average) were 58% off, and 86% had the right sign. So rev-vdW-DF2 missed our pass mark (0.2 eV and 25%, with differences under 50% off and 85% right in sign). RPBE met it. Trends between faces are barely tested. No measured case had a halogen, a precursor or a large ligand, or was on Mo or a silicide. In all 26 whole reactions that were checked against tabulated enthalpies (of metal halides, carbonyls and RuO₄), all four methods put the way from the gaseous precursor to the film too far uphill, by a mean 1.6 to 1.9 eV a molecule (47% to 57% of the mean size). Their spread doesn't show this error, and how it's shared among the steps is unknown."], "members": [{"member": "Rh(100)", "r²SCAN+rVV10": 0.67, "optB88-vdW": 0.7, "RPBE": 0.83}, {"member": "Rh(111)", "rev-vdW-DF2": 0.14, "r²SCAN+rVV10": 0.14, "optB88-vdW": 0.14, "RPBE": 0.1}, {"member": "Rh(211)", "note": "RhO(Cp)* is 0.36 eV higher in rev-vdW-DF2 in the lowest pose found with no bond past the usual limit. Rh(Cp)* has a ring that lies on the slab, and holds its Rh by only one carbon, so it's well on the way to splitting. ", "rev-vdW-DF2": 0.56, "r²SCAN+rVV10": 0.6, "optB88-vdW": 0.5, "RPBE": 0.49}]}]}